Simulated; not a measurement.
{"subject": "Segregation of Sn to the coincidence interface of Cu(111) with N-terminated WC-type TaN(0001)", "series": ["Guests at the coincidence interface of Cu(111) with N-terminated WC-type TaN(0001), in which the guest changes", "Sn at the interfaces of Cu (fcc), in which the other material or the faces that meet changes"], "method": "Plane-wave PAW r²SCAN, at a cutoff of 510 eV, with no spin–orbit coupling, zero-point energy or entropy. The periodic cell has 147 sites and one guest for every 0.66 nm² of the interface, 8.8 Å from its images. Its size is fixed, and its second interface, whose atoms are held, is 14.0 Å away across the Cu. The learned potential PET-MAD proposed forms at the interface from 19 starts. r²SCAN relaxed 4 of those forms, mostly the likeliest to be lowest. The perfect crystal, in a cell of 108 sites, was searched likewise. The starts had the guest both on sites and in holes, and an atom that it replaces goes to the perfect crystal. A guest beside a vacancy wasn't tried, and a large one may lie lower there. Nor was it tried on the sites of the TaN or inside that, where it may lie lower. Relaxations ran to 0.015 eV/Å, looser than the program's default, on 6 k-points with a Gaussian smearing of 0.25 eV. Each energy is a single point on 35 k-points, at a smearing of 0.15 eV, with a search for lower electronic states, extrapolated to no smearing. In those the program solves a few k-points and interpolates to the rest, which isn't its default, and the search's trials take a coarser mesh. The other cells' meshes are about as dense. The other methods are such single points on r²SCAN's lowest structures, scaled to their own volume of Cu: PBEsol (480 eV, lengths × 0.9964) and RPBE (480 eV, lengths × 1.0269). Neighbours are an element's atoms up to 1.25 times as far as its nearest. A segregation energy is a form's energy less that of the guest's lowest form in the perfect crystal, so a negative one means that the interface binds it. Whether the guest would dissolve or precipitate isn't tested.", "known_errors": "In our tests on 6 cases at interfaces, twice the area moved the lowest segregation energy by 0.04 eV on average (8% of the mean size, and at most 0.11 eV), and the change in the work of separation by 0.07 eV on average (8% of the mean size, and at most 0.18 eV). Harder searches on other potentials found a form over 0.05 eV lower, in the bulk or at the interface, in none of 20 random cases, and on the faces in 4 of 20. None of those tests had a compound wire or SiO2. ", "lab_check": "Too few measurements could be compared to pass or fail our segregation energies at interfaces. Against the only one, a loosely measured enthalpy at Al's interface with Al₂O₃, r²SCAN bound the guest too weakly, by 57% of the measured size.", "clean_interface": {"method": "r²SCAN", "surface_cells_of_wire_and_partner": [4, 3], "angle_between_their_shortest_lattice_vectors_deg": 30.0, "wire_strain_percent": 0, "partner_principal_strains_percent": [-0.6, -0.6], "wire_thickness_A": 14.0, "partner_thickness_A": 9.9, "wire_atoms_in_a_full_layer": 12, "wire_atoms_added_at_the_interface": 0, "wires_outer_layers": [{"atoms": 12, "spacing_from_the_partners_first_layer_A": 1.65}], "pairs_across_the_interface": {"Cu-N": {"shortest_A": 1.88, "within_2.44_A": {"pairs_per_nm2": 31.6, "mean_A": 2.1}}, "Cu-Ta": {"shortest_A": 2.92, "within_3.62_A": {"pairs_per_nm2": 40.6, "mean_A": 3.34}}}, "work_of_parting_one_layer_within_the_wire_J_m2": 3.32, "found_by": "learned potentials' searches over translations and the number of the wire's atoms, with the lowest forms relaxed in r²SCAN. The orientation and termination were chosen, and the interface was kept sharp."}, "in_the_perfect_crystal": [{"form": "in place of Cu", "r²SCAN": {"site_without_the_guest": {"neighbours": "12 Cu at a mean 2.53 Å", "Voronoi_volume_A3": 11.4}, "guest_to_neighbours_A": {"Cu": [2.62, 2.62, 2.62, 2.62, 2.62, 2.62, 2.62, 2.62, 2.62, 2.62, 2.62, 2.62]}, "guest_Voronoi_volume_A3": 12.7, "largest_move_of_the_host_A": 0.09, "guest_Bader_charge_e": 0.35}}], "at_the_interface": [{"form": "in place of Cu, 2.8 Å from the plane (the roomiest site)", "such_places_per_nm2": 4.52, "r²SCAN": {"site_without_the_guest": {"neighbours": "12 Cu at a mean 2.54 Å", "Voronoi_volume_A3": 11.5}, "guest_to_neighbours_A": {"Cu": [2.59, 2.59, 2.59, 2.61, 2.61, 2.62, 2.62, 2.62, 2.62, 2.65, 2.65, 2.65]}, "guest_Voronoi_volume_A3": 12.7, "largest_move_of_the_host_A": 0.1, "guest_Bader_charge_e": 0.36, "segregation_energy_eV": 0.07}}, {"form": "in place of Cu, 2.9 Å from the plane", "such_places_per_nm2": 13.55, "r²SCAN": {"site_without_the_guest": {"neighbours": "12 Cu at a mean 2.53 Å", "Voronoi_volume_A3": 11.4}, "guest_to_neighbours_A": {"Cu": [2.52, 2.58, 2.58, 2.59, 2.6, 2.6, 2.62, 2.62, 2.63, 2.63, 2.65, 2.68]}, "guest_Voronoi_volume_A3": 12.5, "largest_move_of_the_host_A": 0.11, "guest_Bader_charge_e": 0.38, "segregation_energy_eV": 0.11}}, {"form": "in place of Cu, 1.0 Å from the plane (the tightest site)", "such_places_per_nm2": 4.52, "r²SCAN": {"site_without_the_guest": {"neighbours": "1 N at a mean 1.88 Å and 9 Cu at a mean 2.50 Å", "Voronoi_volume_A3": 10.5}, "guest_to_neighbours_A": {"N": [2.03], "Cu": [2.51, 2.51, 2.51, 2.57, 2.57, 2.57, 2.65, 2.65, 2.65]}, "guest_Voronoi_volume_A3": 11.8, "largest_move_of_the_host_A": 0.17, "guest_Bader_charge_e": 0.74, "segregation_energy_eV": 0.49}}, {"form": "in place of Cu, 0.8 Å from the plane", "such_places_per_nm2": 13.55, "r²SCAN": {"site_without_the_guest": {"neighbours": "2 N at a mean 2.13 Å, 9 Cu at a mean 2.54 Å and 3 Ta at a mean 3.39 Å", "Voronoi_volume_A3": 10.9}, "guest_to_neighbours_A": {"N": [2.22, 2.22], "Cu": [2.54, 2.59, 2.6, 2.6, 2.63, 2.63, 2.63, 2.64, 2.64]}, "guest_Voronoi_volume_A3": 11.8, "largest_move_of_the_host_A": 0.16, "guest_Bader_charge_e": 1.01, "segregation_energy_eV": 0.51}}], "lowest_form": {"segregation_energy_eV": {"r²SCAN": 0.07, "PBEsol": 0.04, "RPBE": -0.02}, "agreement": "In r²SCAN the guest prefers the bulk. In PBEsol and RPBE the value is within 0.05 eV of zero. They span 0.09 eV, or 129% of the largest."}, "cohesion": {"method": "The cell is parted between its two materials by 13 Å of vacuum, with a dipole correction, and relaxed. The change in the work of separation is the guest's energy on the faces less that in its lowest form at the interface (Rice and Wang's measure), so a positive one strengthens it and a negative one embrittles it. This is ideal brittle parting, with no plasticity, and it matters only as far as the guest gathers there. r²SCAN relaxed 3 of the potential's forms on the faces. The two materials stay joined at the cell's second interface.", "lab_check": "This sort missed its lab check, of the sign of a guest's effect on adhesion. With the guest in the lowest form that counted on either face, r²SCAN (in some cases r²SCAN+rVV10) had the right sign in 12 of 13 cases where it lowers a measured adhesion, and in 6 of 11 where it raises one (3 of 11 before we found values on oxides' faces unsound, and stopped counting them). With the guest kept on the wire's face those were 9 of 13 and 9 of 11. Most of the measurements are loose, and a bare face can be far more reactive than a real one.", "doubts": ["Some of these results are doubtful; see the notes after them."], "with_the_guest_on_the_face_of_the_wire": {"form": "in place of Cu, 0.6 Å beyond the outermost plane of the face of Cu", "r²SCAN": {"site_without_the_guest": {"neighbours": "9 Cu at a mean 2.52 Å"}, "guest_off_that_site_A": 0.63, "guest_to_neighbours_A": {"Cu": [2.64, 2.64, 2.64, 2.64, 2.64, 2.64, 3.02, 3.02, 3.02]}, "largest_move_of_the_host_A": 0.05, "guest_Bader_charge_e": 0.23, "change_in_work_function_eV": -0.11, "segregation_energy_eV": -1.5}, "change_in_work_of_separation_eV_per_guest": {"r²SCAN": -1.56, "PBEsol": -1.47, "RPBE": -1.15}, "at_this_coverage": {"r²SCAN": {"J_m2": -0.38, "percent_of_the_clean_work": -15.8}}, "agreement": "The methods agree on the sign. In r²SCAN, PBEsol and RPBE it lowers the work of this parting, which isn't the easiest. They span 0.41 eV, or 26% of the largest."}, "with_the_guest_on_the_face_of_the_other_material": {"form": "added, 1.6 Å beyond the outermost plane of the face of TaN", "r²SCAN": {"guest_to_neighbours_A": {"N": [2.22, 2.22, 2.22]}, "largest_move_of_the_host_A": 0.12, "guest_Bader_charge_e": 1.36, "change_in_work_function_eV": -1.46, "segregation_energy_eV": -1.94}, "change_in_work_of_separation_eV_per_guest": {"r²SCAN": -2.01, "PBEsol": -1.81, "RPBE": -1.4}, "at_this_coverage": {"r²SCAN": {"J_m2": -0.48, "percent_of_the_clean_work": -20.4}}, "agreement": "The methods agree on the sign. In r²SCAN, PBEsol and RPBE it lowers the work of separation of the interface. They span 0.61 eV, or 30% of the largest."}, "notes_on_the_results": {"doubts": ["In r²SCAN, on the faces, the final single point has forces of up to 0.29 eV/Å, so the form may lie somewhat lower.", "So its faces are metastable, and the value of a guest that disturbs them is unsure by up to about 1.1 eV."]}}, "structure": {"about": "The lowest form at the interface, relaxed in r²SCAN, in Å, from the guest outwards. The interface is normal to z.", "cell": [[7.585, 4.379, 0.0], [-7.585, 4.379, 0.0], [0.0, 0.0, 23.935]], "atoms": "Sn 0.00 0.00 0.00; Cu -2.59 -0.02 -0.07; Cu 1.31 -2.23 -0.07; Cu 1.28 2.25 -0.07; Cu -1.32 -2.25 -0.07; Cu -1.29 2.27 -0.07; Cu 2.61 -0.02 -0.07; Cu 1.33 -0.70 2.14; Cu -0.06 1.50 2.14; Cu -1.27 -0.81 2.14; Cu -1.30 0.75 -2.19; Cu 0.00 -1.50 -2.19; Cu 1.30 0.75 -2.19; Cu 2.52 1.46 1.87; Cu 0.00 -2.92 1.87; Cu -2.53 1.45 1.87; Cu 2.53 -1.46 -2.15; Cu 0.00 2.92 -2.15; Cu -2.53 -1.46 -2.15; N 0.00 0.00 3.65; Cu 1.29 3.62 2.07; Cu 2.49 -2.93 2.07; Cu -3.78 -0.69 2.07; Cu -3.80 -2.17 -0.07; Cu -3.80 2.18 -0.07; Cu -3.81 0.73 -2.13; Cu 3.84 -0.78 2.07; Cu 3.81 0.74 -2.13; Cu -1.27 -0.73 -4.21; Cu 1.26 -0.73 -4.21; Cu 0.00 1.46 -4.21; N 2.53 -1.46 3.64; N 0.00 2.93 3.64; N -2.54 -1.46 3.64; N 2.52 1.46 3.74; N 0.00 -2.92 3.74; N -2.53 1.46 3.74; Cu -5.06 0.00 0.00; Cu 5.06 0.00 0.00; Cu -2.54 1.47 -4.21; Cu 0.00 -2.94 -4.21; Cu 2.54 1.47 -4.21; Ta 1.68 -0.01 4.91; Ta -0.84 1.46 4.90; Ta -0.85 -1.46 4.90; Cu 4.98 1.45 2.07; Cu 5.04 -1.45 -2.13; Cu -5.05 -1.45 -2.13; Cu -2.52 -2.92 -4.20; Cu 3.79 -0.72 -4.20; Cu -1.27 3.64 -4.20; Cu 2.52 -2.92 -4.20; Cu -3.79 -0.72 -4.20; Cu 1.27 3.64 -4.20; Ta 1.68 2.92 4.89; Ta 1.68 -2.92 4.89; Ta -3.38 0.00 4.89; N 5.05 0.00 3.64; N -5.06 0.00 3.64; Cu 0.00 0.00 -6.25; N 0.00 0.00 6.39; Ta 4.21 -1.46 4.89; Ta 4.21 1.46 4.89; Cu -6.31 0.71 -2.13; Cu 6.34 -0.66 2.07; Cu 6.32 0.71 -2.13; Cu 2.52 -0.01 -6.26; Cu -1.27 -2.19 -6.26; Cu -1.26 2.19 -6.26; Cu 1.26 2.19 -6.26; Cu 1.27 -2.19 -6.26; Cu -2.53 -0.01 -6.26; N 2.52 -1.46 6.38; N -0.01 2.92 6.38; N -2.53 -1.46 6.38; N 2.52 1.46 6.39; N -0.01 -2.92 6.39; N -2.53 1.46 6.39; Cu -7.57 0.00 -0.07; Cu -0.01 4.37 -6.26; Cu 3.78 -2.18 -6.26; Cu -3.78 -2.19 -6.26; Ta 1.68 0.00 7.80; Ta -0.85 1.46 7.80; Ta -0.85 -1.46 7.80; Cu 5.05 0.00 -6.24; Cu -5.06 0.00 -6.24; N 5.05 0.00 6.38; N -5.06 0.00 6.38; Ta 6.73 0.00 4.89; Cu 1.24 0.73 -8.30; Cu 0.01 -1.45 -8.30; Cu -1.26 0.71 -8.30; Ta 1.68 2.92 7.80; Ta 1.68 -2.92 7.80; Ta -3.38 0.00 7.80; Cu 2.52 -1.46 -8.36; Cu -0.01 2.92 -8.36; Cu -2.53 -1.46 -8.36; Ta 4.21 1.46 7.80; Ta 4.21 -1.46 7.80; Cu 3.79 0.71 -8.29; Cu -3.82 0.73 -8.29; N -0.01 0.00 9.22; N 2.52 1.46 9.21; N -0.01 -2.92 9.21; N -2.53 1.46 9.21; N 2.52 -1.46 9.22; N 0.00 2.92 9.22; N -2.53 -1.46 9.22; Cu -5.04 -1.45 -8.30; Cu 5.06 -1.45 -8.30; Ta 6.74 0.00 7.80; Cu 6.29 0.73 -8.29; Cu -6.32 0.70 -8.30; N 5.05 0.00 9.22; Cu 1.29 -0.69 -10.41; Cu -0.06 1.46 -10.41; Cu -1.24 -0.78 -10.41; N -5.06 0.00 9.22; Cu 2.52 1.46 -10.21; Cu -0.01 -2.92 -10.21; Cu -2.53 1.46 -10.21; Ta 1.68 -0.01 10.71; Ta -0.84 1.46 10.71; Ta -0.85 -1.46 10.71; Cu 1.28 3.60 -10.41; Cu 2.47 -2.92 -10.41; Cu -3.77 -0.69 -10.41; Cu 3.81 -0.78 -10.41; Ta 1.68 2.92 10.71; Ta 1.68 -2.92 10.71; Ta -3.38 -0.01 10.71; Ta 4.21 -1.46 10.71; Ta 4.21 1.46 10.71; Cu 5.00 1.46 -10.41; N -0.01 0.00 -11.96; N 2.52 1.46 11.85; N -0.01 -2.92 11.85; N -2.53 1.46 11.85; Cu 6.34 -0.69 -10.41; N 2.52 -1.46 11.96; N -0.01 2.92 11.96; N -2.53 -1.46 11.96; Ta 6.73 -0.01 10.71; N 5.05 0.00 -11.96; N -5.06 0.00 -11.96"}, "run_times": ["relaxations with the learned potential PET-MAD, which propose the guest's sites, 3 runs (108 to 147 atoms): 108 to 507 s each on 16 vCPUs (AMD EPYC).", "r²SCAN relaxation, 10 runs (108 to 147 atoms): 95 to 629 s each on 8 vCPUs (AMD EPYC, Intel Xeon).", "r²SCAN single point, with a search for lower electronic states, in the DFT code, 7 runs (108 to 148 atoms): 36 to 254 s each on one H200.", "r²SCAN single point, with a search for lower electronic states, in the DFT code, 3 runs (108 to 147 atoms): 709 to 1,592 s each on 16 vCPUs (AMD EPYC).", "PBEsol stresses of the perfect crystal, for its lattice, in the DFT code (1 atoms): 4 s on 16 vCPUs (AMD EPYC).", "PBEsol single point, with a search for lower electronic states, in the DFT code (108 atoms): 389 s on 16 vCPUs (AMD EPYC).", "PBEsol single point, with a search for lower electronic states, in the DFT code, 7 runs (108 to 148 atoms): 22 to 80 s each on one H200.", "RPBE stresses of the perfect crystal, for its lattice, in the DFT code (1 atoms): 5 s on 16 vCPUs (AMD EPYC).", "RPBE single point, with a search for lower electronic states, in the DFT code (108 atoms): 456 s on 16 vCPUs (AMD EPYC).", "RPBE single point, with a search for lower electronic states, in the DFT code (108 atoms): 30 s on one H100.", "RPBE single point, with a search for lower electronic states, in the DFT code, 6 runs (147 to 148 atoms): 32 to 114 s each on one H200.", "r²SCAN relaxation, in which at least one calculation stopped for want of memory: 234 s on 8 vCPUs (AMD EPYC).", "r²SCAN relaxation, 4 runs (147 to 148 atoms): 15 to 26 s each on one H200.", "r²SCAN relaxation (147 atoms): 664 s on 16 vCPUs (AMD EPYC).", "r²SCAN single point, with a search for lower electronic states, in the DFT code (147 atoms): 184 s on one H100."]}